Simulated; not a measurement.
{"formula": "SrPt2Ga5", "space_group": "Immm", "property": "optical response and colour of a metal", "method": {"name": "r²SCAN", "program": "dft", "known_error": "In our tests on 21 metals, its reflectance near 633 nm missed the measured one by 4 percentage points in the median, but by 19 to 28 in copper, TiN and AuAl₂, and in an earlier test by 38 in VN."}, "notes": ["The spectrum is that of independent particles, without local fields or spin–orbit coupling. The free electrons' damping isn't calculated, but taken as 0.1 eV. The transitions between bands are smeared by 0.1 eV, and their lifetimes, which would smooth peaks and dips, are left out.", "A reflectance is a flat surface's at normal incidence, and the colour is that of its mirror reflection in daylight. They and ε are means over polarisations. The film is free-standing and has that mean ε, and the sunlight is AM1.5G. The sphere is far smaller than the wavelength, and a value for a range is a mean over photon energy.", "The lowest plasmon is taken as the first energy at which ε₁ rises through zero with an ε₂ under 2, or under 5 if that zero is sharp. The strongest peak of energy loss can lie far higher. Over 8 eV ε₁ often grazes zero, so the plasmon can be many eV wide, and another zero could have counted. Its energy hasn't been tested against measurement."], "values": {"unscreened_plasma_energy_of_free_electrons_eV": 5.08, "least_unscreened_plasma_energy_over_polarisations_eV": 4.4, "polarisation_of_plasmon_and_onset": "along a", "lowest_plasmon_eV": 13.99, "interband_onset_eV": null, "reflectance_percent": {"450 nm": 59, "550 nm": 63, "633 nm": 67, "650 nm": 67}, "permittivity_at_633_nm": {"ε1": -11, "ε2": 25}, "interband_ε2": {"0.5 eV": 29, "0.75 eV": 34, "1 eV": 35, "1.25 eV": 33, "1.5 eV": 33, "2 eV": 23, "3 eV": 10, "5 eV": 7.3}, "plasmonic_quality_−ε1/ε2_at_633_nm": 0.45, "colour_CIELAB": {"L*": 84, "a*": 1, "b*": 4, "C*": 4}, "sunlight_absorbed_by_an_opaque_piece_percent": 36, "daylight_through_a_10_nm_film_percent": 21, "width_of_hyperbolic_range_eV": 0.0, "absorption_of_a_small_sphere_in_water_um2_per_um3": {"400 to 700 nm": 17, "700 to 1350 nm": 4.1}, "mean_interband_ε2_from_800_to_2500_nm": 33}, "structure": {"cell": {"a": 4.124, "b": 7.266, "c": 10.103}, "sites": [["Sr", "2a", 0, 0, 0], ["Pt", "4j", 0.5, 0, 0.2625], ["Ga", "2d", 0.5, 0, 0.5], ["Ga", "8l", 0, 0.1933, 0.3513]], "relaxed_in": "r²SCAN", "starting_structure": "a calculated one from the Open Quantum Materials Database"}, "ground_state": {"method": "r²SCAN", "program": "dft", "energy_above_hull_meV_per_atom": 25, "magnetic_order": "none"}, "notes_on_the_results": {"notes": ["The free electrons' plasma energy is 5.08 eV (5.6 along a, 4.4 along b and 5.1 along c). The plasmon is given for light polarised along a, where the crystal conducts best. That polarisation's ε₁ first rises through zero at 1.18 eV, but with an ε₂ of 28 that is too damped to count as a plasmon. The lowest zero that is sharp, or has little loss, is the plasmon at 13.99 eV.", "Up to 8 eV, the mean ε₂ of the transitions between bands has a local peak of 37 at 0.9 eV. For light polarised along a, the ε₂ of the transitions between bands is already over 1 at 0.3 eV, the lowest energy that is looked at, so no onset is given. A clear window, in which it stays under 1 just above the plasmon, is looked for only where the plasmon lies under 5 eV.", "The absorption of a small sphere of it in water has no strong, clear peak between 0.5 and 5 eV, but rises to 71 μm² per μm³ by 5 eV. The sphere's plasmon needs ε₁ near −3.5 and a small ε₂.", "From 0.60 eV to 1.08 eV, ε₁ is negative for one polarisation and positive for another, and that is the widest of several such stretches. But to count as hyperbolic it has to be larger in size than ε₂ in both, and no such range is 0.05 eV wide. Within that stretch it comes nearest at 0.71 eV, where ε is −28 + 33i along a, 8.6 + 53i along b and −22 + 34i along c."]}, "run_times": {"this_property": ["r²SCAN single point with independent-particle optics (8 atoms, 432 k-points, 60 empty bands, k·p interpolation between the k-points): 17 min on 4 vCPUs (AMD EPYC)."]}}